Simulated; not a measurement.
{"title": "A matched pair for the selective deposition of Ni: NiCp₂, with BuSH as the inhibitor, on Cu(111) and on SiOCH", "precursor": "NiCp₂ [bis(cyclopentadienyl)nickel]", "inhibitor": "BuSH [butanethiol]", "co-reactant": "H₂ [hydrogen]", "series": ["Selective deposition: each precursor, after BuSH [butanethiol], on two surfaces. The first is bare Cu(111), and the second is methylated amorphous SiO₂ (a model of SiOCH), with 2.8 Si–CH₃ and 1.4 OH per nm²"], "method": "Plane-wave PAW DFT, on periodic slabs. Learned potentials quenched any glass and proposed the poses and paths, and r²SCAN+rVV10 refined the lowest, so it gives the structures, bond lengths and charges. The other functionals' energies are single points on those structures, with hybrids only where the slab has a gap. A lower pose or path may exist, and only a few sorts of first reaction were searched. On a layer those were up to three sorts at what is left of the surface, and one attack on the inhibitor.", "known_errors": "Such calculations failed our test of whether they predict a measured selectivity. A kinetic rule, which we fixed beforehand, turned their energies into a call of growth on one surface, on the other, or with no selectivity. It was right for 22 of 50 published cases (44%), where always saying “no selectivity” is right for 25. Of the 25 selective cases it got 6 and had 3 backwards, and it called 9 of the other 25 selective. Where all the functionals agreed it was right for 19 of 38. On 24 further cases it got 11, as does that same guess. This tests the slabs, the energies and that rule together, and says nothing of any one energy's accuracy. The simpler comparisons of rates that are given here weren't tested themselves, and neither they nor the methods' agreement should be read as a forecast of whether or where a film grows. Each surface is one small, ideal patch, which is taken to stay as it is. A rate is that of the most reactive site that was found, however scarce, so a face with few such sites can seem as reactive as one with many. Steps, grain boundaries, dirt, later reactions, the precursor's decomposition in the gas and the growth of nuclei are left out, so a ratio of first steps' rates isn't a film's selectivity. This method's transition states missed our check against measurements: r²SCAN+rVV10 put 18 of 19, mostly of small molecules on silicon and metals, lower against the gas than experiments do, and was off by 0.38 eV on average (76% of their mean size, or 3.7 decades in a rate at 250 °C), and rev-vdW-DF2 by 0.30 eV (59%). A second check judged r²SCAN+rVV10's mean errors by pass marks that we fixed beforehand. Its measurements are mostly of small molecules, and its desorptions mostly of weakly bound ones, near 200 K. The 55 free-energy barriers to desorption from metals were 22% off, mostly too high, which passes, but is no better than guessing one value for all (rev-vdW-DF2 was 30% off, mostly too low, and misses). Without Au and Ag r²SCAN+rVV10's error is 32%, which would miss. The 31 on bare oxides and graphite were 18% off, which passes (rev-vdW-DF2 was 29% off, and misses). The 20 prefactors of desorption were 1.5 decades off, mostly too high, which only just passes, but is no better than guessing one value for all. The 16 free-energy barriers to a first reaction on metals were 26% off, mostly too low, which misses (rev-vdW-DF2 was 26% off, mostly too low, and misses). The 14 free-energy barriers to a layer's decomposition on metals were 51% off, mostly too high, which misses, and is no better than guessing one value for all (rev-vdW-DF2 was 50% off, and misses). The worst was four times too high, in a perfect layer that left its fragments no free site, and 3 more layers gave no value. The 10 chances that a precursor reacts at a collision were 4.2 decades off, too high in 8, which misses, and is no better than guessing one value for all (rev-vdW-DF2 was 4.0 decades off, too high in 8, and misses). About half of those references are our estimates from the dose that saturates a face, whereas the calculation is for its best site. The 12 chances that H₂ or CH₄ reacts at a collision with a metal were 1.6 decades off, too high in 12, which passes (rev-vdW-DF2 was 1.0 decades off, too high in 10, and passes). The 43 full layers' densities were 27% off, which misses. On metals the outcome was right for 42 of 43 molecules that react on heating, and 18 of 27 that leave whole, which misses. Another 5 of its slowest cases hadn't ended. No rate was checked for a precursor of Mo, Ru or Hf, on a native oxide, or for any precursor on a layer. The SiOCH slab may not be in its lowest form. ", "definitions": "Energies are electronic ones, in eV, with no zero-point term. A binding energy, a top and a reaction energy count from the surface and the molecule apart, and are negative where they lie lower. A reaction's top is its highest saddle, or what stands in for one, and its products may lie higher still. Its barrier is that top above the whole molecule's bound state, as it's given. No barrier was searched between that state and the gas or a path's start, so the desorption barrier is taken as the binding's size. A reaction's values are those of the site where its path was followed, and its product may lie lower at another. A table of the fastest reaction's rates takes each method's own fastest at each temperature. But on a layer each reaction's way in from the gas was followed too, and gives the top where it's the harder step. A layer's loss counts from the intact layer, with any co-reactant apart. It's that of one of the better-held molecules, so a weaker one may go sooner, and the last ones later. A method that has no value for it is given r²SCAN+rVV10's in the fates. Those and the uptakes are a freshly dosed layer's, before any co-reactant. A star marks what is bound to the surface, and ·H a molecule or ligand that has taken up a hydrogen.", "rates": {"about": "Rates are by transition-state theory, from each named method's energies on r²SCAN+rVV10's structures, with a value for each temperature. The spread is the range of the methods' logarithms. rev-vdW-DF2 and optB88-vdW are close kin, so their agreement shows little. Gases are ideal, with their translation, rigid rotation, symmetry number and spin. Calculated vibrations are r²SCAN+rVV10's harmonic ones, of the whole molecule and of the surface's light atoms that it engages. A small imaginary one counts as real, and any under 50 cm⁻¹ is raised to that. Estimated vibrations come from a rule of ours, which turns a gas's rigid motions into soft vibrations and is fitted to calculated ones, so their prefactors are only typical ones. On 919 calculated states, most of them outside that fit, it misses the free energy's thermal part by 12% on average (about 13-fold in a rate at 280 °C), and by far more with bulky ligands, so it's shifted to match a like calculated state where there is one. For a bulky precursor that is bonded or reacting on an insulator's layer, that shift instead comes from fits of ours to how tightly its structure is held, made on about 4,000 calculated states. With each face left out in turn, they miss those states' thermal part by 5% on average (about threefold in a rate at 250 °C). They're less sure in the most crowded states, and at a top that is no saddle. On a conductor's layer the same fits are used, and are less sure, since they were made on insulators. They're corrected there by half of their mean miss on the clean face, for that precursor or else for others. Every site is taken to cover 0.2 nm², to match the calculated one, to ignore its neighbours and to trap each molecule that strikes it while it's empty. Desorption follows from that by detailed balance. “At once” marks a constant over kT/h, about 10¹³ s⁻¹, where this theory fails and no spread is given. A reaction's rate is how fast an unreacted site is converted for good, if that were its only reaction. A product can fall back until its by-product leaves, or until a further step uses it up, which is assumed to take a second. Only the time that a site spends unreacted is counted, so a rate can exceed that step's. A layer's group that leaves as a molecule counts as lost only once it's in the gas. An H atom that splits off an arriving molecule on a metal is assumed not to return. The rate includes the wait for a molecule, so it can't exceed the collisions, and methods that all reach that limit may still differ on the barrier. Tunnelling, other conformers and a weakly bound molecule's free gliding are left out, so the spread isn't the whole error. These are single steps on an ideal face, and not rates of growth.", "celsius": [150, 250, 350], "pressures_Pa": {"precursor": 10, "inhibitor": 100, "co-reactant": 100}}, "surfaces": {"Cu(111)": {"is": "bare Cu(111)", "work_function_eV": {"r²SCAN+rVV10": 4.93}}, "SiOCH": {"is": "methylated amorphous SiO₂ (a model of SiOCH), with 2.8 Si–CH₃ and 1.4 OH per nm²", "note": "This is one patch of 1.5 nm² of one glass, whose sites differ from each other and from other patches'. It has strained small rings, and hollows about 5 Å deep. Its methyls are all on top, where a real low-k film also has them inside, and often pores.", "slab's_band_edges_from_the_vacuum_eV": {"r²SCAN+rVV10": {"highest_filled": -7.73, "lowest_empty": -1.43}, "HSE06-D3(BJ)": {"highest_filled": -8.57, "lowest_empty": -1.24}}}}, "precursor_on_the_clean_surfaces": {"SiOCH": {"cell": "1.45 nm², 109 atoms before the gas, 1×1 k-points and 540 eV", "whole_molecule": {"held_by": "no bond or hydrogen bond, going by distances", "shortest_distances_Å": {"its Ni to the face's H": 2.75}, "bader_charge_of_the_bound_molecule_e": 0.03, "binding_energy_eV": {"r²SCAN+rVV10": -0.64, "rev-vdW-DF2": -0.55, "optB88-vdW": -0.79, "HSE06-D3(BJ)": -0.7, "ωB97M-V": -0.69, "spread": "0.24 eV (38%)"}, "vibrations": "calculated", "desorption": {"log10_prefactor_per_second_at_250_C": 16.4, "log10_rate_constant_per_second": {"r²SCAN+rVV10": [10.2, 11.4, 12.2], "rev-vdW-DF2": [11.3, 12.3, 12.9], "optB88-vdW": [8.4, 9.9, 11.0], "HSE06-D3(BJ)": [9.5, 10.8, 11.7], "ωB97M-V": [9.6, 10.9, 11.8], "spread": [2.9, 2.4, 1.9]}}}, "fastest_reaction_by_r²SCAN+rVV10_at_250_C": {"equation": "O–H* + NiCp₂ → O–Ni(C₅H₅)* + CpH", "sort": "exchange of its C₅H₅ with the face's O–H", "lengths_at_its_top_Å": {"O–H, parting": 1.34, "H–C, forming": 1.3, "Ni–O, forming": 1.97}, "reaction_energy_with_the_by_product_in_the_gas_eV": {"r²SCAN+rVV10": 0.47, "rev-vdW-DF2": 0.4, "optB88-vdW": 0.21, "HSE06-D3(BJ)": 0.28, "ωB97M-V": 0.31, "spread": "0.26 eV (55%)"}, "the_same_with_the_product_settled_to_a_lower_form_which_the_rates_do_not_use_eV": {"r²SCAN+rVV10": 0.35, "rev-vdW-DF2": 0.29, "optB88-vdW": 0.05, "HSE06-D3(BJ)": 0.14, "ωB97M-V": 0.16, "spread": "0.30 eV (86%)"}, "desorption_barrier_of_the_by_product_eV": {"r²SCAN+rVV10": 0.68, "rev-vdW-DF2": 0.53, "optB88-vdW": 0.71, "HSE06-D3(BJ)": 0.58, "ωB97M-V": 0.62, "spread": "0.18 eV (26%)"}, "vibrations": "calculated", "log10_prefactor_per_second_at_250_C": 11.9}}}, "inhibitor_on_the_clean_surfaces": {"Cu(111)": {"cell": "0.88 nm², 64 atoms before the gas, 4×4 k-points and 510 eV", "whole_molecule": {"held_by": "1 bond between its S and the face's Cu", "shortest_distances_Å": {"its S to the face's Cu": 2.34}, "bader_charge_of_the_bound_molecule_e": 0.05, "binding_energy_eV": {"r²SCAN+rVV10": -1.14, "rev-vdW-DF2": -0.9, "optB88-vdW": -1.0, "spread": "0.24 eV (21%)"}, "vibrations": "calculated", "desorption": {"log10_prefactor_per_second_at_250_C": 17.3, "log10_rate_constant_per_second": {"r²SCAN+rVV10": [4.6, 7.0, 8.7], "rev-vdW-DF2": [7.4, 9.3, 10.6], "optB88-vdW": [6.3, 8.4, 9.9], "spread": [2.8, 2.3, 1.9]}}}, "fastest_reaction_by_r²SCAN+rVV10_at_250_C": {"equation": "BuSH → SBu* + H*, by S–H scission", "doubts": ["Some of these results are doubtful; see the notes after them."], "sort": "scission of its S–H bond", "lengths_at_its_top_Å": {"S–H, parting": 1.67}, "bader_charge_of_the_gas's_atoms_at_its_end_e": -0.68, "reaction_energy_eV": {"r²SCAN+rVV10": -1.89, "rev-vdW-DF2": -1.42, "optB88-vdW": -1.44, "spread": "0.47 eV (25%)"}, "vibrations": "calculated", "log10_prefactor_per_second_at_250_C": 13.1, "notes_on_the_results": {"doubts": ["Its reaction energy is that of a lower form of the product, to which no way was calculated."]}}, "other_reactions": [{"equation": "BuSH → SH* + C₄H₉*", "doubts": ["Some of these results are doubtful; see the notes after them."], "r²SCAN+rVV10": {"reaction_energy_eV": -1.34}, "notes_on_the_results": {"doubts": ["At 250 °C its product mostly falls back.", "Its reaction energy is that of a lower form of the product, to which no way was calculated."]}}]}, "SiOCH": {"cell": "1.45 nm², 109 atoms before the gas, 1×1 k-points and 540 eV", "whole_molecule": {"held_by": "1 hydrogen bond between its S and the face's H and 1 hydrogen bond between its H and the face's O", "shortest_distances_Å": {"its S to the face's H": 2.22, "its H to the face's O": 2.27}, "bader_charge_of_the_bound_molecule_e": 0.06, "binding_energy_eV": {"r²SCAN+rVV10": -0.76, "rev-vdW-DF2": -0.75, "optB88-vdW": -0.96, "HSE06-D3(BJ)": -0.87, "ωB97M-V": -0.77, "spread": "0.21 eV (28%)"}, "vibrations": "calculated", "desorption": {"log10_prefactor_per_second_at_250_C": 16.9, "log10_rate_constant_per_second": {"r²SCAN+rVV10": [9.3, 10.8, 11.7], "rev-vdW-DF2": [9.4, 10.8, 11.8], "optB88-vdW": [6.8, 8.8, 10.1], "HSE06-D3(BJ)": [7.9, 9.6, 10.8], "ωB97M-V": [9.1, 10.6, 11.6], "spread": [2.6, 2.0, 1.7]}}}, "fastest_reaction_by_r²SCAN+rVV10_at_250_C": {"equation": "OH* + BuSH → SBu* + H₂O", "sort": "condensation of its S–H with the face's O–H group", "lengths_at_its_top_Å": {"S–H, parting": 1.76, "Si–O, parting": 1.8, "H–O, forming": 1.11, "Si–S, forming": 2.4}, "reaction_energy_with_the_by_product_in_the_gas_eV": {"r²SCAN+rVV10": 0.29, "rev-vdW-DF2": 0.25, "optB88-vdW": 0.14, "HSE06-D3(BJ)": 0.13, "ωB97M-V": 0.24, "spread": "0.16 eV (55%)"}, "desorption_barrier_of_the_by_product_eV": {"r²SCAN+rVV10": 0.32, "rev-vdW-DF2": 0.26, "optB88-vdW": 0.31, "HSE06-D3(BJ)": 0.26, "ωB97M-V": 0.28, "spread": "0.06 eV (19%)"}, "vibrations": "calculated and estimated", "log10_prefactor_per_second_at_250_C": 11.5}, "other_reactions": [{"equation": "BuSH → SBu* + H*, by S–H scission, opening one of the face's Si–O bonds", "r²SCAN+rVV10": {"reaction_energy_eV": -0.4}, "notes_on_the_results": {"doubts": ["At 250 °C its product mostly falls back."]}}]}}, "inhibitor_layers": {"Cu(111)": {"form": "a layer of C₄H₉S from BuSH, held by S–Cu bonds (BuSH → C₄H₉S* + ½ H₂)", "molecules_in_the_cell": 9, "molecules_per_nm2": 6.1, "height_Å": 7.9, "bonds_to_the_face": {"S–Cu": {"for_each_molecule": 3.0, "mean_Å": 2.31}}, "share_of_the_face_hidden_from_above": 0.97, "widest_opening_from_above_Å": 0.4, "widest_opening_with_one_missing_Å": 2.2, "energy_of_adding_the_first_eV": {"r²SCAN+rVV10": -1.59, "rev-vdW-DF2": -1.2, "optB88-vdW": -1.23, "spread": "0.39 eV (25%)"}, "loss_by_heat": {"equation": "C₄H₉S* → C₄H₉* + S*", "doubts": ["Some of these results are doubtful; see the notes after them."], "reaction_energy_eV": {"r²SCAN+rVV10": 1.39, "rev-vdW-DF2": 1.29, "optB88-vdW": 1.25, "spread": "0.14 eV (10%)"}, "vibrations": "calculated and estimated", "log10_rate_of_crossing_its_top_per_molecule_per_second": {"r²SCAN+rVV10": [-5.1, -1.6, 0.7], "rev-vdW-DF2": [-3.7, -0.5, 1.7], "optB88-vdW": [-3.4, -0.3, 1.9], "spread": [1.7, 1.3, 1.2]}, "notes_on_the_results": {"doubts": ["By r²SCAN+rVV10 at 250 °C its product mostly falls back, so its rate of crossing is an upper limit on its decomposing by this path.", "In C₄H₉S* → C₄H₉* + S* nothing was followed to the gas. Its products lie where the path ended, which may be far above their lowest places. So the molecule may decompose nearly as fast as it crosses that top."]}}, "loss_by_H₂": {"equation": "C₄H₉S* + H₂ → BuSH + H*", "reaction_energy_with_the_by_product_in_the_gas_eV": {"r²SCAN+rVV10": 1.69, "rev-vdW-DF2": 1.47, "optB88-vdW": 1.7, "spread": "0.23 eV (14%)"}, "the_same_with_the_product_settled_to_a_lower_form_which_the_rates_do_not_use_eV": {"r²SCAN+rVV10": 1.4, "rev-vdW-DF2": 1.22, "optB88-vdW": 1.45, "spread": "0.23 eV (16%)"}, "vibrations": "calculated", "notes_on_the_results": {"doubts": ["This is of H₂'s binding. No bound state of the whole molecule was found."]}}}, "SiOCH": {"no_layer": "No layer was built, since by r²SCAN+rVV10 the whole molecule leaves within a second even at 100 °C, and no reaction that was found would leave a lasting product within an hour at 1 kPa and up to 400 °C."}}, "precursor_on_a_full_layer": {"Cu(111)": {"note": "These take the layer as given, though r²SCAN+rVV10 doesn't show it to stay at 350 °C.", "cell": "1.48 nm², with 234 atoms in the slab and its layer, 2×2 k-points and a cutoff of 510 eV", "whole_molecule": {"held_by": "no bond or hydrogen bond, going by distances", "shortest_distances_Å": {"its H to an inhibitor's H": 2.24}, "height_of_its_Ni_above_the_undisturbed_layer's_highest_heavy_atom_Å": 3.9, "bader_charge_of_the_bound_molecule_e": 0.0, "binding_energy_eV": {"r²SCAN+rVV10": -0.32, "rev-vdW-DF2": -0.31, "optB88-vdW": -0.48, "spread": "0.17 eV (53%)"}, "vibrations": "estimated", "desorption": {"log10_rate_constant_per_second": {"r²SCAN+rVV10": ["at once", "at once", "at once"], "rev-vdW-DF2": ["at once", "at once", "at once"], "optB88-vdW": [12.2, "at once", "at once"]}}}}}, "precursor_on_a_layer_with_one_molecule_missing": {"Cu(111)": {"note": "These take the layer as given, though r²SCAN+rVV10 doesn't show it to stay at 350 °C.", "cell": "1.48 nm², with 220 atoms in the slab and its layer, 2×2 k-points and a cutoff of 510 eV", "not_searched": ["The products of scission of one of its C–H bonds didn't keep their bonds as DFT relaxed them."], "whole_molecule": {"held_by": "no bond or hydrogen bond, going by distances", "shortest_distances_Å": {"its C to the face's Cu": 2.9}, "height_of_its_Ni_above_the_undisturbed_layer's_highest_heavy_atom_Å": -2.4, "bader_charge_of_the_bound_molecule_e": 0.0, "binding_energy_eV": {"r²SCAN+rVV10": -0.5, "rev-vdW-DF2": -0.18, "optB88-vdW": -0.5, "spread": "0.32 eV (64%)"}, "vibrations": "estimated", "desorption": {"log10_prefactor_per_second_at_250_C": 16.7, "log10_rate_constant_per_second": {"r²SCAN+rVV10": [12.0, 12.9, "at once"], "rev-vdW-DF2": ["at once", "at once", "at once"], "optB88-vdW": [12.1, 13.0, "at once"]}}}, "other_reactions": [{"equation": "NiCp₂ → Ni(C₅H₅)* + C₅H₅*", "r²SCAN+rVV10": {"reaction_energy_eV": 1.8}, "notes_on_the_results": {"doubts": ["At 250 °C its product mostly falls back."]}}]}}, "run_times": {"about": "Measured hours of all the calculations that this pair draws on, most of which other records share. A card is a GPU.", "programs": ["dft", "dft", "PET-MAD-S 1.6.0", "dft-python", "simple-dftd3 1.7"], "r²SCAN+rVV10": {"core_hours": 1934.13}, "rev-vdW-DF2": {"core_hours": 182.34}, "optB88-vdW": {"core_hours": 185.76}, "HSE06-D3(BJ)": {"core_hours": 10.24, "card_hours": 0.04}, "ωB97M-V": {"core_hours": 61.88, "card_hours": 0.07}, "searches, and other runs": {"core_hours": 730.82, "card_hours": 0.19}}}